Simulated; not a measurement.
{"formula": "NbCuGe2", "space_group": "P4/nmm", "property": "Bader charges", "method": {"name": "r²SCAN, with Bader's analysis of the density", "program": "our DFT code", "known_error": "In our tests on over 100 crystals, our DFT code's and VASP's mean charges of an element differed by 0.01 e in the median, and by about 0.3 e at most, in perchlorates, where our DFT code's match a calculation with all the electrons."}, "notes": ["Sites are numbered by element in the order of the structure's list, and are given only where an element's atoms differ by 0.05 e or more.", "A Bader charge is not an oxidation state: in a salt it's usually smaller, and in an alloy it also counts how the atoms share the space.", "Our own script averages the atoms' charges, and gives any maximum of the density on a bond between two like atoms of a non-metal or metalloid to those atoms.", "Electrons between the atoms, as in an electride, count as an atom's unless the density has a maximum there."], "structure": {"origin_choice": 2, "cell": {"a": 3.676, "c": 8.969}, "sites": [["Nb", "2c", 0.25, 0.25, 0.2722], ["Cu", "2a", 0.75, 0.25, 0], ["Ge", "2b", 0.75, 0.25, 0.5], ["Ge", "2c", 0.25, 0.25, 0.8176]], "relaxed_in": "r²SCAN", "starting_structure": "a calculated one, made by putting other elements into a structure from the Materials Project or the Crystallography Open Database and relaxing it with the learned potential PET-OMat"}, "values": {"mean_charges_e": {"Nb": 1.06, "Cu": -0.1, "Ge": -0.48}, "charges_of_unlike_sites_e": {"Ge1": -0.39, "Ge2": -0.58}, "mean_basin_volumes_Å3": {"Nb": 14.5, "Cu": 12.2, "Ge": 16.9}}, "ground_state": {"method": "r²SCAN", "program": "our DFT code", "energy_above_hull_meV_per_atom": 0, "magnetic_order": "none"}, "run_times": {"this_property": ["Our DFT code, r²SCAN single point with Bader charges (8 atoms, 726 k-points): 23 s on 4 vCPUs (AMD EPYC)."]}}